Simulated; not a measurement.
{"formula": "La2ScAl", "space_group": "P2_1/m", "property": "optical response and colour of a metal", "method": {"name": "r²SCAN", "program": "dft", "known_error": "In our tests on 21 metals, its reflectance near 633 nm missed the measured one by 4 percentage points in the median, but by 19 to 28 in copper, TiN and AuAl₂, and in an earlier test by 38 in VN."}, "notes": ["The spectrum is that of independent particles, without local fields or spin–orbit coupling. The free electrons' damping isn't calculated, but taken as 0.1 eV. The transitions between bands are smeared by 0.1 eV, and their lifetimes, which would smooth peaks and dips, are left out.", "A reflectance is a flat surface's at normal incidence, and the colour is that of its mirror reflection in daylight. They and ε are means over polarisations. The film is free-standing and has that mean ε, and the sunlight is AM1.5G. The sphere is far smaller than the wavelength, and a value for a range is a mean over photon energy.", "r²SCAN misplaces the f levels of La, so the transitions from or to them are unreliable.", "The lowest plasmon is taken as the first energy at which ε₁ rises through zero with an ε₂ under 2, or under 5 if that zero is sharp. The strongest peak of energy loss can lie far higher. Over 8 eV ε₁ often grazes zero, so the plasmon can be many eV wide, and another zero could have counted. Its energy hasn't been tested against measurement."], "structure": {"cell": {"a": 6.641, "b": 5.207, "c": 7.01, "beta": 109.92}, "sites": [["La", "2e", 0.1436, 0.25, 0.3907], ["La", "2e", 0.6572, 0.25, 0.7811], ["Sc", "2e", 0.2203, 0.25, 0.8984], ["Al", "2e", 0.6296, 0.25, 0.2694]], "relaxed_in": "r²SCAN", "starting_structure": "a calculated one from the Alexandria database"}, "values": {"unscreened_plasma_energy_of_free_electrons_eV": 2.18, "least_unscreened_plasma_energy_over_polarisations_eV": 1.86, "polarisation_of_plasmon_and_onset": "in the direction in which the crystal conducts best", "lowest_plasmon_eV": 12.07, "interband_onset_eV": null, "reflectance_percent": {"450 nm": 59, "550 nm": 59, "633 nm": 59, "650 nm": 60}, "permittivity_at_633_nm": {"ε1": -3.8, "ε2": 22}, "interband_ε2": {"0.5 eV": 75, "0.75 eV": 51, "1 eV": 41, "1.25 eV": 34, "1.5 eV": 30, "2 eV": 22, "3 eV": 13, "5 eV": 4.6}, "plasmonic_quality_−ε1/ε2_at_633_nm": 0.17, "colour_CIELAB": {"L*": 81, "a*": 0, "b*": 0, "C*": 0}, "sunlight_absorbed_by_an_opaque_piece_percent": 39, "daylight_through_a_10_nm_film_percent": 21, "width_of_hyperbolic_range_eV": 0.0, "absorption_of_a_small_sphere_in_water_um2_per_um3": {"400 to 700 nm": 15, "700 to 1350 nm": 4.5}, "mean_interband_ε2_from_800_to_2500_nm": 43}, "ground_state": {"method": "r²SCAN", "program": "dft", "energy_above_hull_meV_per_atom": 44, "magnetic_order": "none"}, "notes_on_the_results": {"notes": ["The free electrons' plasma energy is 2.18 eV (2.3 at 44° from c, 2.3 along b and 1.9 at 24° from a). The plasmon is given for light polarised in the direction in which the crystal conducts best. That polarisation's ε₁ first rises through zero at 0.91 eV, but with an ε₂ of 37 that is too damped to count as a plasmon. The lowest zero that is sharp, or has little loss, is the plasmon at 12.07 eV.", "For light polarised in the direction in which the crystal conducts best, the ε₂ of the transitions between bands is already over 1 at 0.3 eV, the lowest energy that is looked at, so no onset is given. A clear window, in which it stays under 1 just above the plasmon, is looked for only where the plasmon lies under 5 eV.", "At 633 nm, depending on the polarisation, the reflectance runs from 57 to 61%, a contrast of 3 points by the unrounded values.", "The absorption of a small sphere of it in water has no strong, clear peak between 0.5 and 5 eV, but rises to 103 μm² per μm³ by 5 eV. The sphere's plasmon needs ε₁ near −3.5 and a small ε₂.", "From 0.3 eV, the lowest energy that is looked at, to 1.70 eV, ε₁ is negative for one polarisation and positive for another. But to count as hyperbolic it has to be larger in size than ε₂ in both, and no such range is 0.05 eV wide. Within that stretch it comes nearest at 0.56 eV, where ε is −18 + 68i at 49° from c and 20 + 71i at 29° from a."]}, "run_times": {"this_property": ["r²SCAN single point with independent-particle optics (8 atoms, 294 k-points, 147-point k-mesh for the optics, 158 bands, k·p interpolation between the k-points): 1.7 min on 4 vCPUs (AMD EPYC)."]}}